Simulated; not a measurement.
{"formula": "SrMoO4", "space_group": "C2/m", "property": "lattice thermal conductivity", "of": {"temperature_K": 300}, "method": {"name": "harmonic phonons by finite displacements in r²SCAN", "program": "Our DFT code for the forces and phonopy 4.13 for the interpolation, with our own scripts for the force constants and sums", "known_error": "In our tests of r²SCAN, 11 of 136 crystals with a measured structure had an imaginary mode, and in 7 crystals whose lowest mode was at 20i to 73i cm⁻¹, VASP's lay within 9 cm⁻¹ of it."}, "notes": ["Wavevectors q are in the reciprocal axes of the conventional cell.", "The remaining notes are on the crystal's structure and ground state.", "In a wide-gap oxide of Ti, V, Nb, Ta, Mo or W, the gap in r²SCAN is typically 0 to 15% below the measured edge of absorption, by our tests."], "caution": "Some of these results are doubtful; see the notes after them.", "values": {"conductivity_W_per_m_K": null}, "structure": {"cell": {"a": 11.4, "b": 10.529, "c": 7.698, "beta": 99.73}, "sites": [["Sr", "4g", 0, 0.1948, 0], ["Sr", "4i", 0.2219, 0, 0.3614], ["Mo", "4h", 0, 0.2468, 0.5], ["Mo", "4i", 0.266, 0, 0.8927], ["O", "4i", 0.146, 0, 0.0224], ["O", "4i", 0.2045, 0, 0.6688], ["O", "8j", 0.0502, 0.1551, 0.3308], ["O", "8j", 0.1171, 0.3418, 0.6035], ["O", "8j", 0.1485, 0.3631, 0.055]], "relaxed_in": "r²SCAN", "starting_structure": "a guess, made by putting other elements into another crystal's structure, and relaxing or resizing it with learned potentials"}, "ground_state": {"method": "r²SCAN", "program": "our DFT code", "energy_above_hull_meV_per_atom": 100, "magnetic_order": "none"}, "notes_on_the_results": {"notes": ["No conductivity was calculated, since the Boltzmann equation needs every phonon to be real.", "There are imaginary modes at 6 of the 6 wavevectors that were calculated. The lowest calculated mode is 40i cm⁻¹ at the zone-boundary point q = (1, 0, 0). It has 87% of its kinetic energy on O and 10% on Mo. O moves furthest. So the crystal would distort at 0 K, unless zero-point motion prevents it. Heat can make such a structure stable, which harmonic phonons can't show.", "The remaining notes are on the crystal's structure and ground state.", "The crystal lies 100 meV per atom above another structure of this formula, one from the Materials Project in space group I4_1/a."]}, "run_times": {"this_property": ["Our DFT code, r²SCAN single point (24 atoms, 32 k-points): 23 s on 4 vCPUs (AMD EPYC).", "Our DFT code, r²SCAN single point, 176 runs: from 7 s (24 atoms, 32 k-points) to 32 s (48 atoms, 16 k-points) on 16 vCPUs (AMD EPYC), summing to 60 min.", "Our DFT code, r²SCAN DFPT permittivity and Born charges with their ground state (24 atoms, 24 k-points, further k-points of its own for the field's response): 13 s on 16 vCPUs (AMD EPYC).", "phonopy, phonon spectrum and thermal properties from given force constants (24 atoms): 17 s on 4 vCPUs (Intel Xeon).", "phonopy, phonon density of states from given force constants (24 atoms): 2 s on 4 vCPUs (Intel Xeon).", "Together these used 16 vCPU-hours."]}}